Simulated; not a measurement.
{"formula": "RbSr2USe5", "space_group": "Immm", "property": "relaxed structure and formation energy", "method": {"name": "r²SCAN+rVV10", "program": "dft", "known_error": "On compounds of Pa to Cm in our tests, with or without rVV10, it missed over 50 measured formation enthalpies by 0.07 to 0.08 eV per atom and 147 volumes by 2.2% on average. Its competing phases and elements may have used any of our builds. Put on one zero, their energies agreed within 0.13 meV per atom in nine of ten, but about one magnetic run in fifty ended in another state."}, "notes": ["A learned potential took the relaxation's first steps, and DFT finished it. No distortion of lower symmetry was looked for, except any that an order of spins or orbitals brings, so the crystal may be unstable against one.", "The values with spin–orbit coupling rest on a further run, with no atom moved and the spins started along c. All the others leave it out. With Pa to Cm we haven't tested the coupling's effect on the formation energy against measurement, and it can differ much between functionals and between programs.", "The hull is built from a list of measured and predicted phases of these elements, in the same method. Most of those were relaxed by a learned potential and then loosely by DFT, which in a few left the potential's cell as it was.", "In our tests the cohesive energies of Th to Cm missed by up to 1 eV per atom.", "A label such as Se1 counts that element's sites, in the structure's order.", "The formation energy is relative to bcc Rb, fcc Sr (ferromagnetic in r²SCAN+rVV10, unlike the real metal; the moments lower that metal by about 8 meV per Sr atom), α-U and trigonal Se.", "Our list of phases has no other structure of this formula, so none was compared.", "A partly filled 5f shell has several states in r²SCAN, and a calculation can end in one that is up to 0.1 eV per atom above the lowest, with another gap and another ranking of the magnetic orders.", "The moments on uranium are the spins alone, without the orbital moment, which opposes the spin and is usually as large or larger. The real moments on uranium, and their order, may be quite different, or they may vanish.", "Uranium has no stable isotope, so this crystal is radioactive.", "Its gap is called direct or indirect in the zone of the magnetic cell, which is twice as large as the crystal's primitive cell and folds its bands. r²SCAN puts the filled 5f levels of uranium too high and the empty ones too low, so the real gap may be much wider than r²SCAN's.", "With spin–orbit coupling a gap in r²SCAN+rVV10 is usually too narrow, so it needn't be nearer the real one than the gap without.", "r²SCAN+rVV10 can choose the wrong magnetic order, or give one to a crystal that really has none."], "caution": "Some of these results are doubtful; see the notes after them.", "structure": {"cell": {"a": 5.301, "b": 7.673, "c": 14.76}, "sites": [["Rb", "2a", 0, 0, 0], ["Sr", "4j", 0.5, 0, 0.2911], ["U", "2c", 0.5, 0.5, 0], ["Se", "2d", 0.5, 0, 0.5], ["Se", "8l", 0, 0.2391, 0.3631]], "relaxed_in": "r²SCAN+rVV10", "before_relaxation": {"source": "a calculated one from the Alexandria database", "space_group": "Immm", "cell": {"a": 5.361, "b": 7.808, "c": 14.81}, "sites": [["Rb", "2a", 0, 0, 0], ["Sr", "4j", 0.5, 0, 0.2904], ["U", "2c", 0.5, 0.5, 0], ["Se", "2d", 0.5, 0, 0.5], ["Se", "8l", 0, 0.2362, 0.3628]]}}, "values": {"formation_energy_eV_per_atom": -1.785, "energy_above_hull_meV_per_atom": 87, "cohesive_energy_eV_per_atom": 4.48, "band_gap_eV": 0.85, "gap_is_direct": true, "least_direct_gap_eV": 0.85, "density_g_per_cm3": 4.94, "volume_Å3_per_atom": 33.35, "magnetic_order": "antiferromagnetic", "kind_of_order_is_decided_in_this_method": false, "net_moment_μB_per_formula_unit": 0.0, "formation_energy_with_spin_orbit_eV_per_atom": -1.796, "band_gap_with_spin_orbit_eV": 0.66, "dimensions_of_bonding": 3, "is_polar": false, "nearest_neighbours_Å": {"U–Se": 2.65, "Sr–Se": 3.03, "Rb–Se": 3.84}, "neighbours": {"Rb": "10 Se (2 at 3.84 and 8 at 3.89 Å)", "Sr": "7 Se (2 at 3.03, 1 at 3.08 and 4 at 3.39 Å)", "U": "6 Se (2 at 2.65 and 4 at 2.73 Å) [USe₆ octahedron, angles 84 to 96°]", "Se1": "2 U at 2.65 Å (180° apart), 2 Sr at 3.08 Å and 2 Rb at 3.84 Å", "Se2": "1 U at 2.73 Å, 3 Sr (1 at 3.03 and 2 at 3.39 Å) and 2 Rb at 3.89 Å"}, "lowest_mixture_of_other_formulas": [{"formula": "Rb3Sr2USe6", "space_group": "C2/m", "share_of_atoms": 0.333, "formation_energy_eV_per_atom": -1.813, "structure_is_from": "Alexandria"}, {"formula": "SrSe", "space_group": "Fm-3m", "share_of_atoms": 0.306, "formation_energy_eV_per_atom": -2.388, "structure_is_from": "the Materials Project"}, {"formula": "RbU2Se6", "space_group": "Immm", "share_of_atoms": 0.25, "formation_energy_eV_per_atom": -1.368, "structure_is_by_analogy": true}, {"formula": "SrU2Se5", "space_group": "P2_1/c", "share_of_atoms": 0.111, "formation_energy_eV_per_atom": -1.772, "structure_is_by_analogy": true}], "energy_above_that_mixture_meV_per_atom": 87}, "notes_on_the_results": {"notes": ["Through its 7 Se, Sr shares faces with 2 U, edges with 6 Sr, and corners with 1 Sr and 2 U. Through its 6 Se, U shares faces with 4 Sr, and corners with 4 Sr and 2 U (U–Se–U 180°). That count leaves out Rb.", "The magnetic order is undecided, since the states that were compared may fill their orbitals differently."]}, "run_times": {"relaxation_and_ground_state": ["The learned potential PET-OMat, first guess at the structure, which DFT may not use (9 atoms): 12 s on 4 vCPUs (AMD EPYC).", "r²SCAN+rVV10 single point, 2 runs (9 atoms): 26 s (160 k-points, light settings) and 37 s (45 k-points, spin-polarised) on 4 vCPUs (Intel Xeon).", "r²SCAN+rVV10 single point, 12 runs (spin-polarised): from 6 s (9 atoms, 128 k-points) to 64 s (18 atoms, 120 k-points, light settings) on 16 vCPUs, summing to 4.5 min.", "r²SCAN+rVV10 relaxation, 4 runs (spin-polarised): from 34 s (9 atoms, 320 k-points, 2 steps) to 2.3 min (9 atoms, 135 k-points, 7 steps) on 16 vCPUs, summing to 6.4 min.", "r²SCAN+rVV10 single point, 2 runs (18 atoms, 64 k-points, spin-polarised): 2.1 to 2.3 min each on 16 vCPUs (Intel Xeon).", "r²SCAN+rVV10 single point with band energies, 3 runs (18 atoms, spin-polarised): from 10 s (3×3×3 k-mesh, bands at 11 k-points) to 51 s (64 k-points, bands at 43 k-points) on 16 vCPUs, summing to 92 s.", "r²SCAN+rVV10+SOC single point with band energies, 2 runs (18 atoms, 3×3×3 k-mesh): 68 s (bands at 11 k-points) and 1.8 min (with a search for the band edges over many further k-points) on 16 vCPUs (Intel Xeon).", "Together these used 5.3 vCPU-hours."]}}